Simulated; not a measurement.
{"formula": "Ca3La2Au4", "space_group": "P2_1/c", "property": "relaxed structure and formation energy", "method": {"name": "r²SCAN", "program": "our DFT code", "known_error": "On alloys and other crystals with few anions or none in our tests, it missed measured formation enthalpies by 0.05 eV per atom and volumes by 1.5% on average. Its competing phases and elements may have used any of our builds. Put on one zero, their energies agreed within 0.13 meV per atom in nine of ten, but about one magnetic run in fifty ended in another state."}, "notes": ["A learned potential took the relaxation's first steps, and DFT finished it. No distortion of lower symmetry was looked for, except any that an order of spins or orbitals brings, so the crystal may be unstable against one.", "The values with spin–orbit coupling rest on a further run, with no atom moved. All the others leave it out. In our tests on six compounds, our DFT code and VASP differed by 0.01 eV per atom on average in the coupling's effect on the formation energy.", "The hull is built from a list of measured and predicted phases of these elements, in the same method. Most of those were relaxed by a learned potential and then loosely by DFT, which in a few left the potential's cell as it was.", "In our tests the cohesive energies of 22 transition metals missed by 0.4 eV per atom on average, and a compound carries its elements' errors in proportion.", "The states at the Fermi level are averaged over about 0.1 eV.", "A label such as Ca1 counts that element's sites, in the structure's order.", "The formation energy is relative to fcc Ca, double hcp La and fcc Au.", "Our list of phases has no other structure of this formula, so none was compared."], "values": {"formation_energy_eV_per_atom": -0.799, "energy_above_hull_meV_per_atom": 16, "cohesive_energy_eV_per_atom": 3.89, "band_gap_eV": 0.0, "states_at_fermi_level_per_eV_per_atom": 0.71, "unenhanced_sommerfeld_coefficient_mJ_per_K2_per_mol_of_atoms": 1.68, "density_g_per_cm3": 8.13, "volume_Å3_per_atom": 26.91, "magnetic_order": "none", "formation_energy_with_spin_orbit_eV_per_atom": -0.822, "band_gap_with_spin_orbit_eV": 0.0, "states_at_fermi_level_with_spin_orbit_per_eV_per_atom": 0.73, "dimensions_of_bonding": 3, "is_polar": false, "nearest_neighbours_Å": {"Au–Au": 2.95, "Ca–Au": 3.02, "La–Au": 3.14}, "neighbours": {"Ca1": "6 Au (2 at 3.07, 2 at 3.18 and 2 at 3.26 Å), 4 Ca (2 at 3.51 and 2 at 3.54 Å) and 4 La (2 at 3.79 and 2 at 3.80 Å)", "Ca2": "6 Au at 3.02 to 3.13 Å, 2 Ca at 3.51 and 3.54 Å and 2 La at 3.73 and 3.84 Å", "La": "7 Au at 3.14 to 3.60 Å, 4 Ca at 3.73 to 3.84 Å and 3 La (2 at 4.02 and 1 at 4.12 Å)", "Au1": "1 Au at 2.95 Å, 5 Ca at 3.06 to 3.18 Å and 3 La (1 at 3.14, 1 at 3.17 and 1 at 3.60 Å)", "Au2": "4 Ca at 3.02 to 3.26 Å, 1 Au at 3.07 Å and 4 La at 3.21 to 3.55 Å"}, "lowest_mixture_of_other_formulas": [{"formula": "Ca3Au2", "space_group": "R-3", "share_of_atoms": 0.556, "formation_energy_eV_per_atom": -0.747, "structure_is_by_analogy": true}, {"formula": "LaAu", "space_group": "Cmcm", "share_of_atoms": 0.444, "formation_energy_eV_per_atom": -0.9, "structure_is_from": "the Materials Project"}], "energy_above_that_mixture_meV_per_atom": 16}, "structure": {"cell": {"a": 8.168, "b": 8.274, "c": 7.63, "beta": 110.06}, "sites": [["Ca", "2a", 0, 0, 0], ["Ca", "4e", 0.2515, 0.1745, 0.7575], ["La", "4e", 0.3093, 0.6742, 0.9516], ["Au", "4e", 0.0198, 0.6343, 0.1328], ["Au", "4e", 0.4235, 0.0301, 0.1547]], "relaxed_in": "r²SCAN", "before_relaxation": {"source": "a calculated one from the Alexandria database", "space_group": "P2_1/c", "cell": {"a": 8.236, "b": 8.254, "c": 7.711, "beta": 109.92}, "sites": [["Ca", "2a", 0, 0, 0], ["Ca", "4e", 0.2515, 0.1723, 0.7571], ["La", "4e", 0.3111, 0.6763, 0.9476], ["Au", "4e", 0.0211, 0.6361, 0.1331], ["Au", "4e", 0.4235, 0.0315, 0.1576]]}}, "notes_on_the_results": {"notes": ["No lower state came from starting with parallel or opposed spins."]}, "run_times": {"relaxation_and_ground_state": ["The learned potential PET-MAD, first guess at the structure, which DFT may not use (18 atoms): 13 s on 4 vCPUs (AMD EPYC).", "Our DFT code, r²SCAN single point (18 atoms, 3×3×3 k-mesh, spin-polarised): 75 s on 4 vCPUs (Intel Xeon).", "Our DFT code, r²SCAN single point, 11 runs: from 21 s (18 atoms, 72 k-points, light settings) to 77 s (36 atoms, 40 k-points, spin-polarised, light settings) on 16 vCPUs (Intel Xeon), summing to 7.1 min.", "Our DFT code, r²SCAN relaxation (18 atoms, 90 k-points, 8 steps): 51 s on 16 vCPUs (Intel Xeon).", "Our DFT code, r²SCAN single point with band energies (18 atoms, 96 k-points, bands at 167 k-points): 78 s on 16 vCPUs (Intel Xeon).", "Our DFT code, r²SCAN single point with density of states (18 atoms, 40 k-points, 320-point k-mesh for the density of states): 32 s on 16 vCPUs (Intel Xeon).", "Our DFT code, r²SCAN+SOC single point with density of states (18 atoms, 40 k-points, 320-point k-mesh for the density of states): 2.4 min on 16 vCPUs (Intel Xeon).", "Together these used 3.4 vCPU-hours."]}}